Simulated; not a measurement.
{"step": "NH3* → NH2* + H*", "covered_by": "PhEt*, 3 in the cell, or 1.8 a nm²", "abbreviations": {"PhEt": "ethylbenzene, C8H10"}, "face": "Ru(10-15)", "about": "Part of a network of reactions for the thermal atomic layer deposition of Ru on itself. The slab was cut from the crystal at rev-vdW-DF2's lattice (a = 2.711, c = 4.276 Å), and is 7.2 Å thick, with its lowest 50% of atoms held. It has narrow (0001) terraces, between steps of both close-packed sorts. In rev-vdW-DF2's tests of this slab with Cl, CO and an adatom, a finer k-mesh than the energies' moved an energy of adsorption by up to 0.01 eV (0.6%), a wider cell (where the site was the same) by 0.01 eV (0.6%), and more held layers by 0.13 eV (7.0%), where the percentages are of those energies' mean size.", "method": "Plane-wave PAW DFT in our DFT code. rev-vdW-DF2 made the structures and vibrations, from starts that learned potentials proposed, and r²SCAN+rVV10, optB88-vdW and RPBE are single points on those structures. optB88-vdW is close kin to rev-vdW-DF2, so their agreement shows little. RPBE has no dispersion, so it binds large fragments too weakly, to the slab and to each other. A star marks what is adsorbed. Energies are electronic, with no zero-point energy unless they say so. PET-MAD ran with D3 dispersion. The slab is Ru100, with its lowest 50 atoms held, in a cell of 1.69 nm² by 25 Å, with a dipole correction. Its k-mesh is 2×2 shifted for structures and 2×2 shifted for energies, which are extrapolated from a Gaussian smearing of 0.2 eV. Each energy had a search for lower electronic states. rev-vdW-DF2's also tested for a magnet, and the other methods have spin only where it found one. In a bond or a structure the slab's atoms are marked (s) and the layer's (l), and z is from the slab's highest atom under the layer alone. Atoms count as bonded within 1.22 times the sum of their covalent radii plus 0.1 Å, and hollows of different stacking aren't told apart. Wavenumbers are with the slab held still, so by the reduced mass the stretch of a bond to one of its atoms is too low, by up to about half where that atom is much the lighter. The layer is held still too, so the stretch of a heavy atom's bond to one of its light atoms can be several times too low. The layer's copies are spectators, and whatever the equation names is added to them. Every structure has that same count, which stay whole on the slab but are arranged anew, and its energy is taken against the layer alone, as its own search arranged it, which needn't be the lowest way. What is added can squeeze the spectators into the rest of a small cell, which can cost more than on a wide face at this coverage. Only a metal atom that is added, bare or in a complex, may bond to spectators, and not if one of its ligands is their like. Any other bond to one counts as another species, and so as another step. Whether such a layer would form, or last at a process's temperature, isn't tested here. Each reactant and product is at its lowest found, in a cell of its own with the whole layer.", "the_layer_alone_in_rev-vdW-DF2": {"copies_by_their_bonds": {"C to 1 Ru (×6)": 2, "C to 1 Ru (×5)": 1}}, "search": "The learned potential PET-MAD began 18 scans and 40 guesses with the bonds half made, tried tops in 112 further arrangements of the spectators, and refined the lowest. DFT tried 3 of its lowest paths, and a lower one may exist. Moves between sites, of the spectators too, are taken to be faster than the step.", "known_errors": ["Against 15 barriers of small molecules on Ru, Rh, Ir and NiAl, derived from measurements (three are those of functionals that match molecular beams, one of them RPBE), the mean absolute error was 0.41 eV (46% of the mean size) in rev-vdW-DF2, 0.50 (55%) in r²SCAN+rVV10, 0.35 (39%) in optB88-vdW and 0.16 (18%) in RPBE. On average rev-vdW-DF2 put the 7 from the gas 0.56 eV (77%) too low, the 5 splittings on the surface 0.29 eV (31%) too low and the 3 recombinations 0.28 eV (22%) too high. In rev-vdW-DF2, 29 differences between them of over 0.2 eV (0.87 on average) were 58% off, and 86% had the right sign. So rev-vdW-DF2 missed our pass mark (0.2 eV and 25%, with differences under 50% off and 85% right in sign). RPBE met it. Trends between faces are barely tested. No measured case had a halogen, a precursor or a large ligand, or was on Mo or a silicide.", "That check is of clean faces. Among spectators only two values were checked, water's binding among O on Ru and CO's barrier to burning among O on Rh (with 0.44 of a layer, against the measured 0.5), and the mean absolute error was 0.18 eV (20% of the mean size) in rev-vdW-DF2, 0.33 (37%) in r²SCAN+rVV10, 0.18 (21%) in optB88-vdW and 0.27 (30%) in RPBE. These are too few for a pass.", "A lower arrangement may exist. A fragment that is no step's reactant has seldom had such a start.", "Of 161 random states and tops on covered faces, a search twice as long from another seed found one lower by over 0.1 eV for 29 (18%), by 1.12 eV at most, and only a higher one for 25. It found one for 1 of the 2 that had none.", "In 14 random cases with no spin in the narrower cells, VASP's r²SCAN+rVV10 gave the saddles' heights over their two ends within 0.008 eV of this program's on average (1.0% of their mean size), and 0.04 eV at worst."], "outcome": "The top is a saddle that was converged on DFT's forces, with a negative curvature along its mode. DFT relaxations from its two sides gave the structures before and after it. Those could stop at 0.05 eV/Å, so either may be a shelf and no true minimum.", "top_above_the_reactants_eV": {"covered": {"rev-vdW-DF2": 1.05, "r²SCAN+rVV10": 1.08, "optB88-vdW": 1.07, "RPBE": 1.16, "range": "0.11 eV, 10% of their mean size (0.03 eV without RPBE)"}, "clean": {"rev-vdW-DF2": 0.84, "r²SCAN+rVV10": 0.86, "optB88-vdW": 0.89, "RPBE": 0.94}}, "top_above_the_free_molecule_eV": {"covered": {"rev-vdW-DF2": 0.1, "r²SCAN+rVV10": 0.05, "optB88-vdW": 0.12, "RPBE": 0.67, "range": "0.62 eV, 264% of their mean size (0.07 eV without RPBE)", "signs": "agree"}, "clean": {"rev-vdW-DF2": -0.5, "r²SCAN+rVV10": -0.62, "optB88-vdW": -0.45, "RPBE": 0.09}}, "top_above_the_products_eV": {"covered": {"rev-vdW-DF2": 1.8, "r²SCAN+rVV10": 1.94, "optB88-vdW": 1.82, "RPBE": 1.67, "range": "0.27 eV, 15% of their mean size (0.14 eV without RPBE)"}, "clean": {"rev-vdW-DF2": 1.42, "r²SCAN+rVV10": 1.5, "optB88-vdW": 1.45, "RPBE": 1.45}}, "reaction_energy_eV": {"covered": {"rev-vdW-DF2": -0.76, "r²SCAN+rVV10": -0.87, "optB88-vdW": -0.76, "RPBE": -0.51, "range": "0.36 eV, 50% of their mean size (0.11 eV without RPBE)", "signs": "agree"}, "clean": {"rev-vdW-DF2": -0.58, "r²SCAN+rVV10": -0.64, "optB88-vdW": -0.56, "RPBE": -0.51}}, "rise_of_the_top_from_the_clean_face_eV": {"rev-vdW-DF2": 0.6, "r²SCAN+rVV10": 0.66, "optB88-vdW": 0.56, "RPBE": 0.59, "range": "0.10 eV, 17% of their mean size (0.10 eV without RPBE)", "signs": "agree"}, "rates": {"about": "By transition-state theory, at kT/h over the highest in free energy of the top and the two sides, with no tunnelling, diffusion or count of equivalent paths. Where two fragments meet, a constant is per site, and is to be multiplied by both coverages. The adsorbate's atoms vibrate harmonically on a rigid slab, with imaginary modes and those under 50 cm⁻¹ raised to that, which understates the entropy of what is loosely bound. They leave out the layer's own vibrations and the entropy of its arrangements.", "°C": [200, 300, 400], "forward": {"rev-vdW-DF2_zero_point_change_to_the_top_eV": -0.27, "rev-vdW-DF2_prefactor_over_the_top_at_300_°C_per_s": "5.4e+12", "log10_rate_constant_per_s": {"rev-vdW-DF2": [4.4, 5.9, 7.0], "r²SCAN+rVV10": [4.0, 5.6, 6.8], "optB88-vdW": [4.2, 5.7, 6.9], "RPBE": [3.1, 4.9, 6.2], "range": [1.3, 1.0, 0.8], "range_without_RPBE": [0.4, 0.3, 0.2]}}, "backward": {"rev-vdW-DF2_zero_point_change_to_the_top_eV": -0.11, "rev-vdW-DF2_prefactor_over_the_top_at_300_°C_per_s": "3.6e+13", "log10_rate_constant_per_s": {"rev-vdW-DF2": [-4.5, -1.3, 1.0], "r²SCAN+rVV10": [-6.1, -2.5, -0.1], "optB88-vdW": [-4.7, -1.5, 0.9], "RPBE": [-3.2, -0.1, 2.0], "range": [2.9, 2.4, 2.1], "range_without_RPBE": [1.6, 1.2, 1.1]}}, "from_the_gas": {"about": "Of an ideal gas that is trapped at every collision, and then either leaves or takes this step, on 15 sites a nm². It assumes a free way to where the path begins, which may be a ready hole in the layer, so the real chance may be orders of magnitude lower.", "collisions_per_site_and_s_at_10_Pa": [20000.0, 18000.0, 16000.0], "log10_chance_per_collision_if_the_way_in_is_free": {"rev-vdW-DF2": [-1.8, -1.8, -1.8], "r²SCAN+rVV10": [-1.3, -1.4, -1.4], "optB88-vdW": [-2.0, -2.0, -1.9], "RPBE": [-8.0, -6.9, -6.1], "range": [6.7, 5.5, 4.7], "range_without_RPBE": [0.7, 0.6, 0.5]}}}, "in_rev-vdW-DF2": {"apart": {"NH3*": "N to 1 Ru", "H*": "H to 2 Ru", "NH2*": "N to 2 Ru"}, "along_the_path": {"before": {"eV_against_the_top_on_the_structures_mesh": -1.02, "parting_N1–H4_Å": 1.02, "bonded": "N to 1 Ru"}, "top": {"eV_against_the_top_on_the_structures_mesh": 0.0, "parting_N1–H4_Å": 1.53, "bonded": "N to 1 Ru; H to 2 Ru"}, "after": {"eV_against_the_top_on_the_structures_mesh": -1.59, "parting_N1–H4_Å": 2.84, "bonded": "N to 2 Ru; H to 2 Ru"}}, "at_the_top": {"bonds_to_the_slab_Å": {"N1–Ru(s)": [2.06], "H4–Ru(s)": [1.87, 1.97]}, "own_bonds_Å": {"N1–H2": 1.02, "N1–H3": 1.02}, "bader_charge_e": -0.28, "bader_charges_e": {"N1": -1.03, "H2": 0.36, "H3": 0.35, "H4": 0.03}, "work_function_eV": {"the_layer_alone": 3.6, "with_it": 3.49}, "wavenumbers_cm-1": "1062i 106 162 237 304 472 544 689 907 1454 3386 3505", "to_the_nearest_spectators_Å": ["H3–H(l) 2.17", "N1–H(l) 3.07", "H2–H(l) 3.14"], "structure_Å": "N1 0.00 0.00 1.95; H2 0.74 0.63 2.27; H3 -0.49 -0.46 2.72; H4 0.68 -1.13 1.18; Ru(s) -0.55 -0.17 -0.03; Ru(s) 0.84 -2.52 -0.06; H(l) -0.88 -2.54 3.18; H(l) -1.44 2.07 3.69; H(l) 3.84 0.75 1.82"}}, "notes": ["Some of the clean face's values are from a cell of another width."], "doubts": ["The barrier to getting through the layer from the gas has no estimate here, and may be what limits this step."], "run_times": ["a search for a fragment's layers with the learned potential PET-MAD (190 atoms): 4,506 s on 16 vCPUs (AMD EPYC).", "anneals by molecular dynamics, and relaxations with a learned potential, and not DFT (154 atoms): 36 s on one shared H100.", "relaxations with a learned potential, and not DFT (154 atoms): 2 s on one shared H100.", "rev-vdW-DF2 relaxation of a slab in our DFT code, 4 runs (154 atoms): 622 to 1,296 s each on 16 vCPUs (AMD EPYC).", "rev-vdW-DF2 single point on a slab in our DFT code, with a search for lower electronic states, 4 runs (154 to 158 atoms): 62 to 1,340 s each on 16 vCPUs (AMD EPYC, Intel Xeon).", "a search for a fragment's poses with the learned potential PET-MAD (104 atoms): 125 s on 16 vCPUs (Intel Xeon).", "a search for a step's saddles with the learned potential PET-MAD, 2 runs (104 to 158 atoms): 1,583 to 1,779 s each on 16 vCPUs (AMD EPYC, Intel Xeon).", "a search for a fragment's poses among spectators with the learned potential PET-MAD (158 atoms): 730 s on 16 vCPUs (Intel Xeon).", "rev-vdW-DF2 search for a saddle and its ends in our DFT code, with the learned potential PET-MAD choosing the steps (158 atoms): 2,877 s on 16 vCPUs (Intel Xeon).", "r²SCAN+rVV10 single point on a slab in our DFT code, with a search for lower electronic states, 2 runs (154 to 158 atoms): 458 to 461 s each on 16 vCPUs (AMD EPYC, Intel Xeon).", "optB88-vdW single point on a slab in our DFT code, with a search for lower electronic states, 2 runs (154 to 158 atoms): 121 to 328 s each on 16 vCPUs (AMD EPYC, Intel Xeon).", "RPBE single point on a slab in our DFT code, with a search for lower electronic states, 2 runs (154 to 158 atoms): 60 to 196 s each on 16 vCPUs (AMD EPYC, Intel Xeon).", "rev-vdW-DF2 force constants of an adsorbate by finite differences in our DFT code (158 atoms): 3,513 s on 16 vCPUs (Intel Xeon)."]}